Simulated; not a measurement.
{"formula": "NiTiO3", "space_group": "P1", "property": "band gap", "method": {"name": "HSE06, without phonons or spin–orbit coupling", "program": "dft", "known_error": "In our tests on 44 magnetic insulators of 3d metals, HSE06 missed the measured gap, mostly an edge of absorption, by 0.7 eV on average, and was usually too wide."}, "notes": ["The least direct gap is taken within one spin.", "HSE06's band edges were sought on its k-mesh, at points where the ground state's bands lie at or near their edges, and where its own levels pointed to a narrower gap. So a place that symmetry doesn't fix is usually taken from those bands, and is only rough.", "Excitations within a partly filled d shell can absorb light far below this gap.", "Coordinates of k are in the reciprocal axes of the conventional cell.", "The remaining notes are on the crystal's structure and ground state.", "r²SCAN+U can choose the wrong magnetic order, or give one to a crystal that really has none."], "caution": "The crystal's structure or ground state is in some doubt; see the notes after the results.", "structure": {"cell": {"a": 5.04, "b": 5.444, "c": 20.919, "alpha": 85.65, "beta": 89.91, "gamma": 62.5}, "sites": [["Ni", "1a", 0, 0, 0], ["Ni", "1a", 0.0188, 0.9623, 0.8604], ["Ni", "1a", 0.191, 0.6106, 0.5968], ["Ni", "1a", 0.2122, 0.5661, 0.4592], ["Ni", "1a", 0.3965, 0.2034, 0.1997], ["Ni", "1a", 0.4146, 0.1657, 0.0593], ["Ni", "1a", 0.6234, 0.7645, 0.6554], ["Ni", "1a", 0.7966, 0.4018, 0.4004], ["Ni", "1a", 0.8147, 0.3651, 0.2598], ["Ni", "1a", 0.9055, 0.1942, 0.6983], ["Ti", "1a", 0.1027, 0.7888, 0.3014], ["Ti", "1a", 0.1075, 0.782, 0.1593], ["Ti", "1a", 0.3105, 0.38, 0.9002], ["Ti", "1a", 0.3345, 0.3662, 0.7528], ["Ti", "1a", 0.4986, 0.9929, 0.5004], ["Ti", "1a", 0.5057, 0.9813, 0.3589], ["Ti", "1a", 0.6115, 0.7944, 0.7957], ["Ti", "1a", 0.7061, 0.5767, 0.9606], ["Ti", "1a", 0.7044, 0.5901, 0.1019], ["Ti", "1a", 0.9024, 0.1807, 0.5617], ["O", "1a", 0.0526, 0.2762, 0.4831], ["O", "1a", 0.0773, 0.5593, 0.2399], ["O", "1a", 0.0935, 0.1343, 0.3386], ["O", "1a", 0.1156, 0.4339, 0.1178], ["O", "1a", 0.1325, 0.0155, 0.2156], ["O", "1a", 0.1594, 0.2913, 0.9748], ["O", "1a", 0.2546, 0.877, 0.0827], ["O", "1a", 0.2883, 0.142, 0.844], ["O", "1a", 0.297, 0.7292, 0.9398], ["O", "1a", 0.3484, 0.02, 0.724], ["O", "1a", 0.3572, 0.6098, 0.8167], ["O", "1a", 0.3607, 0.8898, 0.5748], ["O", "1a", 0.4428, 0.4907, 0.6824], ["O", "1a", 0.4758, 0.7599, 0.4396], ["O", "1a", 0.4937, 0.338, 0.5383], ["O", "1a", 0.5137, 0.634, 0.3177], ["O", "1a", 0.5298, 0.2162, 0.4151], ["O", "1a", 0.5599, 0.4902, 0.1751], ["O", "1a", 0.653, 0.0771, 0.2822], ["O", "1a", 0.679, 0.3587, 0.0404], ["O", "1a", 0.6953, 0.9346, 0.1385], ["O", "1a", 0.7175, 0.2273, 0.9194], ["O", "1a", 0.7329, 0.8137, 0.0156], ["O", "1a", 0.7525, 0.0766, 0.7812], ["O", "1a", 0.8485, 0.6719, 0.8801], ["O", "1a", 0.8745, 0.9502, 0.637], ["O", "1a", 0.898, 0.5393, 0.7472], ["O", "1a", 0.9112, 0.8371, 0.5161], ["O", "1a", 0.9395, 0.4163, 0.6167], ["O", "1a", 0.958, 0.6897, 0.3746]], "relaxed_in": "r²SCAN+U (U = 2.4 eV on Ni and 1.4 eV on Ti)", "starting_structure": "a calculated one from the Materials Project"}, "values": {"band_gap_eV": 2.96, "gap_type": "between opposite spins", "valence_top_at": "near k = (0.21, 0.22, 0)", "conduction_bottom_at": "zone-boundary point k = (0.5, 0.5, 0)", "least_direct_gap_eV": 2.98, "least_direct_gap_at": "near k = (0.38, 0.4, 0.17)", "sizes_of_the_largest_moments_within_atomic_spheres_μB": {"Ni": 1.71}}, "measured": ["Measured on TiNiO3 (R-3): ordered moment 2.25 μB (powder, for Ni, neutron diffraction).", "Measured on NiTiO3 (R-3): ordered moment 2.3 μB (for Ni, neutron diffraction).", "Measured on NiTiO3 (trigonal, R-3): ordered moment 2.2 μB (for Ni, 4.2 K)."], "ground_state": {"method": "r²SCAN+U", "program": "dft", "energy_above_hull_meV_per_atom": 17, "band_gap_eV": 2.01, "magnetic_order": "ferrimagnetic", "kind_of_order_is_decided_in_this_method": false}, "notes_on_the_results": {"notes": ["The valence top is in the spin of the negative moments, and the conduction bottom in the other.", "The remaining notes are on the crystal's structure and ground state.", "The crystal lies 17 meV per atom above another structure of this formula, a measured one (COD 9007389) in space group R-3.", "The magnetic order is undecided, since the lowest states are too close to rank with confidence. Its opposed Ni moments are equal, as in an antiferromagnet, and it counts as ferrimagnetic only because no symmetry relates their sites."]}, "run_times": {"this_property": ["HSE06 single point with band energies (50 atoms, 16 k-points, bands at 6 k-points, spin-polarised): 3.0 min on 32 vCPUs (AMD EPYC)."]}}